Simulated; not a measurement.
{"formula": "BaAuIn2Sn", "space_group": "Imm2", "property": "electric field gradients and quadrupole couplings", "method": {"name": "r²SCAN", "program": "dft", "known_error": "These runs use's own PAW data, which differ from the ground state's."}, "notes": ["The gradients are for atoms at rest. Vzz is the tensor's principal value of largest size. A coupling is the size of eQVzz/h, for the isotope's tabulated quadrupole moment Q (Stone, IAEA, INDC(NDS)-0833, 2021). A site's number counts its element's sites in the structure's order.", "Spin–orbit coupling is left out, which can move the gradients at and beside Au, In and Sn. In our tests it moved some heavy elements' by next to nothing, and Bi's in Bi₂Se₃ by over half."], "caution": "Some of these results are doubtful; see the notes after them.", "values": {"sites": {"Ba": {"Vzz_1e21_V_per_m2": 4.73, "asymmetry": 0.04, "isotope": "137Ba", "quadrupole_coupling_size_MHz": 27.0, "highest_NQR_line_MHz": 13.5}, "Au": {"Vzz_1e21_V_per_m2": 4.23, "asymmetry": 0.95, "Vzz_axis": "along b", "isotope": "197Au", "quadrupole_coupling_size_MHz": 56.0, "highest_NQR_line_MHz": 31.9}, "In1": {"Vzz_1e21_V_per_m2": -6.93, "asymmetry": 0.57, "isotope": "115In", "quadrupole_coupling_size_MHz": 129, "highest_NQR_line_MHz": 21.0}, "In2": {"Vzz_1e21_V_per_m2": -11.1, "asymmetry": 0.8, "isotope": "115In", "quadrupole_coupling_size_MHz": 207, "highest_NQR_line_MHz": 32.7}, "Sn": {"Vzz_1e21_V_per_m2": -12.2, "asymmetry": 0.73}}}, "structure": {"cell": {"a": 4.856, "b": 4.879, "c": 11.858}, "sites": [["Ba", "2a", 0, 0, 0], ["Au", "2a", 0, 0, 0.3737], ["In", "2a", 0, 0, 0.6031], ["In", "2b", 0, 0.5, 0.2555], ["Sn", "2b", 0, 0.5, 0.7552]], "relaxed_in": "r²SCAN", "starting_structure": "a calculated one from the Alexandria database"}, "ground_state": {"method": "r²SCAN", "program": "dft", "energy_above_hull_meV_per_atom": 30, "magnetic_order": "none"}, "notes_on_the_results": {"notes": ["At Au, a coarser mesh of k-points changes the gradient by 9%.", "By Löwdin's projections in the DFT code, Au's d orbitals hold 9.62 electrons, and dxy + dx²−y² − (dxz + dyz)/2 − dz² is +0.01, with z along the axis of Vzz. These counts move charge from anions to cations, so they compare only between sites with like neighbours, and to about 0.03 electron. A positive imbalance makes Vzz more positive, but uneven p orbitals, which aren't counted, often outweigh it.", "The gradient at Au is less sure than the known error says. Those of linear gold(I) were 11 to 38% too small, and those of square-planar gold(III) up to 1.9 mm/s off, most of all where the measured one is near zero.", "At Ba, In1, In2 and Sn, a coarser mesh of k-points may change the gradient by up to a quarter, or by 0.04 × 10²¹ V/m² where it is small.", "Where the asymmetry is near 1, Vzz's sign and axis say little.", "The remaining notes are on the crystal's structure and ground state.", "The crystal lies 30 meV per atom above another structure of this formula, one from OQMD in space group I4mm."]}, "run_times": {"this_property": ["r²SCAN single point with electric field gradients (5 atoms, 3,087 k-points): 73 s on 4 vCPUs (Intel Xeon).", "r²SCAN single point with electric field gradients on a coarser k-mesh as a check (5 atoms, 1,600 k-points): 33 s on 4 vCPUs (Intel Xeon).", "r²SCAN single point (5 atoms, 600 k-points): 32 s on 4 vCPUs (AMD EPYC).", "Together these used 9.2 vCPU-minutes."]}}